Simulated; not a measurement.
{"formula": "EuNi2V2O8", "space_group": "R-3", "property": "a calculation that gave no result", "of": {"calculation": "magnetocrystalline anisotropy", "settings": {"functional": "r2SCAN", "self-consistent": true}}, "method": {"name": "magnetocrystalline anisotropy, for the crystal as relaxed in r²SCAN+U (U = 2.4 eV on Ni and 1 eV on V)", "program": "dft"}, "notes": ["The remaining notes are on the crystal's structure and ground state.", "r²SCAN can make the volume of a compound of divalent Eu 5% too small.", "r²SCAN puts europium's filled 4f states too high, so the real gap may be much wider than r²SCAN's.", "r²SCAN+U can choose the wrong magnetic order, or give one to a crystal that really has none."], "caution": "The crystal's structure or ground state is in some doubt; see the notes after the results.", "structure": {"cell": {"a": 4.989, "c": 21.195}, "sites": [["Eu", "3a", 0, 0, 0], ["Ni", "6c", 0, 0, 0.1711], ["V", "6c", 0, 0, 0.4196], ["O", "6c", 0, 0, 0.3414], ["O", "18f", 0.009, 0.3243, 0.1103]], "relaxed_in": "r²SCAN+U (U = 2.4 eV on Ni and 1 eV on V)", "starting_structure": "a calculated one from the Open Quantum Materials Database"}, "ground_state": {"method": "r²SCAN+U", "program": "dft", "energy_above_hull_meV_per_atom": 56, "magnetic_order": "ferrimagnetic", "kind_of_order_is_decided_in_this_method": false}, "notes_on_the_results": {"notes": ["The anisotropy is not settled, since a run didn't end in the time that it was given.", "The remaining notes are on the crystal's structure and ground state.", "The magnetic order is undecided, since the lowest states are too close to rank with confidence."]}, "run_times": {"this_calculation": ["r²SCAN single point with force-theorem magnetic anisotropy, 2 runs (13 atoms, 108 k-points, spin-polarised): 2.0 min and 7.2 min (864-point k-mesh for the non-self-consistent bands) on 16 vCPUs (Intel Xeon).", "pymatgen, Ewald sums of magnetic dipoles: 1 s on 4 vCPUs (Intel Xeon).", "r²SCAN+SOC single point, 4 runs (13 atoms, 864 k-points): 69 min to 2.3 h each on 16 vCPUs, summing to 7.4 h.", "r²SCAN+SOC single point, unfinished (13 atoms, 864 k-points): 5.0 h on 16 vCPUs (Intel Xeon).", "Together these used 201 vCPU-hours."]}}